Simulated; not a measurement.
{"formula": "ScFeB4", "space_group": "Pbam", "property": "Bader charges", "method": {"name": "r²SCAN, with Bader's analysis of the density", "program": "our DFT code", "known_error": "In our tests on over 100 crystals, our DFT code's and VASP's mean charges of an element differed by 0.01 e in the median, and by about 0.3 e at most, in perchlorates, where our DFT code's match a calculation with all the electrons."}, "notes": ["Sites are numbered by element in the order of the structure's list, and are given only where an element's atoms differ by 0.05 e or more.", "A Bader charge is not an oxidation state: in a salt it's usually smaller, and in an alloy it also counts how the atoms share the space.", "Our own script averages the atoms' charges, and gives any maximum of the density on a bond between two like atoms of a non-metal or metalloid to those atoms.", "Electrons between the atoms, as in an electride, count as an atom's unless the density has a maximum there."], "structure": {"cell": {"a": 5.748, "b": 11.096, "c": 3.22}, "sites": [["Sc", "4g", 0.1286, 0.1499, 0], ["Fe", "4g", 0.1345, 0.4108, 0], ["B", "4h", 0.0226, 0.6932, 0.5], ["B", "4h", 0.1136, 0.5477, 0.5], ["B", "4h", 0.1356, 0.969, 0.5], ["B", "4h", 0.2118, 0.8148, 0.5]], "relaxed_in": "r²SCAN", "starting_structure": "a calculated one from the Materials Project"}, "values": {"mean_charges_e": {"Sc": 1.69, "Fe": 0.41, "B": -0.53}, "charges_of_unlike_sites_e": {"B1": -0.54, "B2": -0.56, "B3": -0.49, "B4": -0.52}, "mean_basin_volumes_Å3": {"Sc": 9.1, "Fe": 9.3, "B": 8.2}}, "ground_state": {"method": "r²SCAN", "program": "our DFT code", "energy_above_hull_meV_per_atom": 0, "magnetic_order": "none"}, "run_times": {"this_property": ["Our DFT code, r²SCAN single point with Bader charges (24 atoms, 462 k-points): 18 s on 16 vCPUs (AMD EPYC)."]}}